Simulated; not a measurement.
{"formula": "Mg2CoRh5B2", "space_group": "P4/mbm", "property": "relaxed structure and formation energy", "method": {"name": "r²SCAN", "program": "dft", "known_error": "On magnetic metals in our tests, it missed measured formation enthalpies by 0.08 eV per atom and volumes by 2% on average. Its competing phases and elements may have used one too. Put on one zero, their energies agreed within 0.13 meV per atom in nine of ten, but about one magnetic run in fifty ended in another state."}, "notes": ["A learned potential took the relaxation's first steps, and DFT finished it. No distortion of lower symmetry was looked for, except any that an order of spins or orbitals brings, so the crystal may be unstable against one.", "The hull is built from a list of measured and predicted phases of these elements, in the same method. Most of those were relaxed by a learned potential and then loosely by DFT, which in a few left the potential's cell as it was.", "In our tests the cohesive energies of 22 transition metals missed by 0.4 eV per atom on average, and a compound carries its elements' errors in proportion.", "The states at the Fermi level are averaged over about 0.1 eV.", "A label such as Rh1 counts that element's sites, in the structure's order.", "Our list of phases has no other structure of this formula, so none was compared.", "r²SCAN puts the magnetic metals Cr, Fe and Co too low in energy beside many of their compounds, so one that has been made can seem unstable, most of all where that element is among its competing phases. In our tests, the formation energies of CoSb, Co₂P, Zr₂Co, HfCo₂, FeGe, FeSi and Cr₃Si lay about 0.1 to 0.2 eV per atom above measured ones, but those of Pt's alloys with Cr or Fe (CrPt₃, FePt, FePt₃ and Fe₃Pt) lay about as far below.", "r²SCAN can give a metal moments that are too large, or that the real one lacks, and can choose the wrong order."], "structure": {"cell": {"a": 9.312, "c": 2.901}, "sites": [["Mg", "4g", 0.1761, 0.6761, 0], ["Co", "2a", 0, 0, 0], ["Rh", "2c", 0, 0.5, 0.5], ["Rh", "8j", 0.0712, 0.2151, 0.5], ["B", "4g", 0.3734, 0.8734, 0]], "relaxed_in": "r²SCAN", "before_relaxation": {"source": "a calculated one from the Materials Cloud three-dimensional crystals database, as copied in the data set Massive Atomic Diversity", "space_group": "P4/mbm", "cell": {"a": 9.284, "c": 2.86}, "sites": [["Mg", "4g", 0.1764, 0.6764, 0], ["Co", "2a", 0, 0, 0], ["Rh", "2c", 0, 0.5, 0.5], ["Rh", "8j", 0.0704, 0.2147, 0.5], ["B", "4g", 0.3735, 0.8735, 0]]}}, "values": {"formation_energy_eV_per_atom": -0.512, "energy_above_hull_meV_per_atom": 0, "cohesive_energy_eV_per_atom": 5.29, "band_gap_eV": 0.0, "states_at_fermi_level_per_eV_per_atom": 0.43, "unenhanced_sommerfeld_coefficient_mJ_per_K2_per_mol_of_atoms": 1.01, "density_g_per_cm3": 8.5, "volume_Å3_per_atom": 12.58, "magnetic_order": "ferromagnetic", "kind_of_order_is_decided_in_this_method": true, "net_moment_μB_per_formula_unit": 3.2, "dimensions_of_bonding": 3, "is_polar": false, "nearest_neighbours_Å": {"Rh–B": 2.13, "Co–Rh": 2.56, "Mg–B": 2.6}, "neighbours": {"Mg": "3 B (1 at 2.60 and 2 at 2.86 Å), 10 Rh (2 at 2.74, 4 at 2.79 and 4 at 2.90 Å) and 2 Mg at 2.90 Å", "Co": "8 Rh at 2.56 Å and 2 Co at 2.90 Å", "Rh1": "4 B at 2.21 Å, 6 Rh (4 at 2.73 and 2 at 2.90 Å) and 4 Mg at 2.74 Å", "Rh2": "2 B at 2.13 Å (86° apart), 2 Co at 2.56 Å, 6 Rh at 2.73 to 2.98 Å and 4 Mg (2 at 2.79 and 2 at 2.90 Å)", "B": "6 Rh (4 at 2.13 and 2 at 2.21 Å) and 3 Mg (1 at 2.60 and 2 at 2.86 Å)"}, "shortest_distances_of_other_pairs_Å": {"Mg–Co": 3.43}, "lowest_mixture_of_other_formulas": [{"formula": "Mg2Rh5B3", "space_group": "P4/mbm", "share_of_atoms": 0.4, "formation_energy_eV_per_atom": -0.557, "structure_is_by_analogy": true}, {"formula": "Mg3Rh5B2", "space_group": "P4/mbm", "share_of_atoms": 0.4, "formation_energy_eV_per_atom": -0.598, "structure_is_from": "the Materials Project"}, {"formula": "Co7Rh6", "space_group": "R-3m", "share_of_atoms": 0.186, "formation_energy_eV_per_atom": -0.029, "structure_is_from": "our own calculations"}, {"formula": "Rh", "share_of_atoms": 0.014}], "energy_above_that_mixture_meV_per_atom": -45}, "notes_on_the_results": {"notes": ["The formation energy is relative to hcp Mg, ferromagnetic fcc Co (lower in r²SCAN than its usual form), fcc Rh and α-rhombohedral B.", "The relaxed crystal is itself among the listed phases, one from Alexandria."]}, "run_times": {"relaxation_and_ground_state": ["r²SCAN single point, 2 runs (20 atoms): 21 s (162 k-points, light settings) and 27 s (40 k-points, spin-polarised) on 4 vCPUs (AMD EPYC).", "r²SCAN single point, 16 runs (spin-polarised): from 9 s (20 atoms, 180 k-points, light settings) to 3.1 min (80 atoms, 96 k-points) on 16 vCPUs, summing to 14 min.", "r²SCAN relaxation, 9 runs (spin-polarised): from 19 s (20 atoms, 144 k-points, 5 steps) to 3.2 min (80 atoms, 96 k-points, 4 steps) on 16 vCPUs (AMD EPYC), summing to 14 min.", "r²SCAN single point with band energies (20 atoms, 384 k-points, bands at 120 k-points, spin-polarised): 41 s on 16 vCPUs (AMD EPYC).", "Together these used 7.9 vCPU-hours."]}}